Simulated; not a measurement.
{"formula": "Ti6CN2", "space_group": "P4_2/mnm", "property": "vacancy", "of": {"defect": "C vacancy", "charge": 0}, "method": {"name": "r²SCAN supercell, relaxed in a fixed cell", "program": "dft", "known_error": "In 25 pure metals the vacancy's energy was 0.3 eV from the measured one on average and up to 1.1 eV off; no alloy or metallic compound was checked, and of magnetic compounds only two oxides, whose O vacancies were 0.3 and 0.9 eV too high."}, "notes": ["It is in a supercell of 72 atoms that repeats every 9.9 Å.", "In the compound the chemical potential of C is at most its element's, and wherever it is lower, the vacancy costs less by as much."], "structure": {"cell": {"a": 4.958, "c": 9.179}, "sites": [["Ti", "4f", 0.2983, 0.2983, 0], ["Ti", "8j", 0.2972, 0.2972, 0.3302], ["C", "2a", 0, 0, 0], ["N", "4e", 0, 0, 0.3344]], "relaxed_in": "r²SCAN", "starting_structure": "a calculated one from the Alexandria database"}, "values": {"formation_energy_with_its_atom_put_in_its_element_eV": 2.58, "the_same_with_no_atom_moved_eV": 2.65, "element_as": "graphite (space group P6_3/mmc)", "change_of_net_moment_muB": 0.0}, "ground_state": {"method": "r²SCAN", "program": "dft", "energy_above_hull_meV_per_atom": 0, "magnetic_order": "none"}, "notes_on_the_results": {"notes": ["Relaxing moves the nearest atoms: 6 Ti by 0.01 Å outwards on average.", "A learned potential (PET-OMat) gave DFT its first guess, and found no other low minimum by pushing the atoms around this vacancy."]}, "run_times": {"this_property": ["The learned potential PET-OMat, relaxations of a supercell with a vacancy (71 atoms, 1 defect position): 37 s on 16 vCPUs (AMD EPYC).", "r²SCAN relaxation in a fixed cell, 2 runs (16 k-points, 4 steps): 16 s (72 atoms) and 32 s (71 atoms) on 16 vCPUs.", "r²SCAN single point, 4 runs (71 atoms): from 17 s (16 k-points) to 2.7 min (200 k-points) on 16 vCPUs (Intel Xeon), summing to 5.0 min.", "r²SCAN single point, 2 runs (18 atoms): 10 s (64 k-points) and 19 s (800 k-points) on 4 vCPUs.", "Together these used 1.7 vCPU-hours.", "Its runs, timed or not, include those on the perfect crystal, but not any shared ones behind its element's energy."]}}